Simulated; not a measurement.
{"formula": "Co3Si4", "space_group": "Pnma", "property": "electric field gradients and quadrupole couplings", "method": {"name": "r²SCAN", "program": "dft", "known_error": "In our tests on 74 crystals, 83 quadrupole couplings of various elements lay typically 10% from the measured ones, and within 25% four times in five, though small ones can be far off."}, "notes": ["The gradients are for atoms at rest. Vzz is the tensor's principal value of largest size. A coupling is the size of eQVzz/h, for the isotope's tabulated quadrupole moment Q (Stone, IAEA, INDC(NDS)-0833, 2021). A site's number counts its element's sites in the structure's order.", "The remaining notes are on the crystal's structure and ground state.", "r²SCAN puts the magnetic metals Cr, Fe and Co too low in energy beside many of their compounds, so one that has been made can seem unstable, most of all where that element is among its competing phases."], "caution": "Some of these results are doubtful; see the notes after them.", "structure": {"cell": {"a": 17.732, "b": 3.462, "c": 5.426}, "sites": [["Co", "4c", 0.0335, 0.25, 0.1838], ["Co", "4c", 0.1758, 0.25, 0.9982], ["Co", "4c", 0.3228, 0.25, 0.118], ["Si", "4c", 0.1454, 0.25, 0.3879], ["Si", "4c", 0.2672, 0.25, 0.7119], ["Si", "4c", 0.4092, 0.25, 0.4355], ["Si", "4c", 0.4495, 0.25, 0.9814]], "relaxed_in": "r²SCAN", "starting_structure": "a guess, made by putting other elements into another crystal's structure, and relaxing or resizing it with learned potentials"}, "values": {"sites": {"Co1": {"Vzz_1e21_V_per_m2": 2.29, "asymmetry": 0.95, "Vzz_axis": "along c", "isotope": "59Co", "quadrupole_coupling_size_MHz": 23.2, "highest_NQR_line_MHz": 4.5}, "Co2": {"Vzz_1e21_V_per_m2": -1.82, "asymmetry": 0.24, "Vzz_axis": "along c", "isotope": "59Co", "quadrupole_coupling_size_MHz": 18.4, "highest_NQR_line_MHz": 3.93}, "Co3": {"Vzz_1e21_V_per_m2": -3.93, "asymmetry": 0.31, "Vzz_axis": "at 53° to its shortest bond (to Si)", "isotope": "59Co", "quadrupole_coupling_size_MHz": 39.9, "highest_NQR_line_MHz": 8.47}, "Si1": {"Vzz_1e21_V_per_m2": 3.8, "asymmetry": 0.72}, "Si2": {"Vzz_1e21_V_per_m2": 3.05, "asymmetry": 0.45}, "Si3": {"Vzz_1e21_V_per_m2": 4.23, "asymmetry": 0.92}, "Si4": {"Vzz_1e21_V_per_m2": 1.34, "asymmetry": 0.33}}}, "ground_state": {"method": "r²SCAN", "program": "dft", "energy_above_hull_meV_per_atom": 76, "magnetic_order": "none"}, "notes_on_the_results": {"notes": ["By Löwdin's projections, Co1's d orbitals hold 8.04 electrons, and dxy + dx²−y² − (dxz + dyz)/2 − dz² is +0.09, with z along the axis of Vzz; Co2's d orbitals hold 8.08 electrons, and dxy + dx²−y² − (dxz + dyz)/2 − dz² is +0.01, with z along the axis of Vzz; Co3's d orbitals hold 8.07 electrons, and dxy + dx²−y² − (dxz + dyz)/2 − dz² is −0.05, with z along the axis of Vzz. These counts move charge from anions to cations, so they compare only between sites with like neighbours, and to about 0.03 electron. A positive imbalance makes Vzz more positive, but uneven p orbitals, which aren't counted, often outweigh it.", "At Si1, Si2, Si3 and Si4, a coarser mesh of k-points may change the gradient by up to a quarter, or by 0.04 × 10²¹ V/m² where it is small.", "Where the asymmetry is near 1, Vzz's sign and axis say little."]}, "run_times": {"this_property": ["r²SCAN single point with electric field gradients, 2 runs (28 atoms): 13 s (168 k-points) and 18 s (308 k-points) on 16 vCPUs (AMD EPYC).", "r²SCAN single point (28 atoms, 264 k-points): 50 s on 16 vCPUs (Intel Xeon).", "Together these used 22 vCPU-minutes."]}}